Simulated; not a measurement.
{"formula": "Ni6CuB2", "space_group": "Immm", "property": "optical response and colour of a metal", "method": {"name": "r²SCAN", "program": "dft", "known_error": "In our tests on 21 metals, its reflectance near 633 nm missed the measured one by 4 percentage points in the median, but by 19 to 28 in copper, TiN and AuAl₂, and in an earlier test by 38 in VN."}, "notes": ["The spectrum is that of independent particles, without local fields or spin–orbit coupling. The free electrons' damping isn't calculated, but taken as 0.1 eV. The transitions between bands are smeared by 0.1 eV, and their lifetimes, which would smooth peaks and dips, are left out.", "A reflectance is a flat surface's at normal incidence, and the colour is that of its mirror reflection in daylight. They and ε are means over polarisations. The film is free-standing and has that mean ε, and the sunlight is AM1.5G. The sphere is far smaller than the wavelength, and a value for a range is a mean over photon energy.", "The lowest plasmon is taken as the first energy at which ε₁ rises through zero with an ε₂ under 2, or under 5 if that zero is sharp. The strongest peak of energy loss can lie far higher. Over 8 eV ε₁ often grazes zero, so the plasmon can be many eV wide, and another zero could have counted. Its energy hasn't been tested against measurement."], "values": {"unscreened_plasma_energy_of_free_electrons_eV": 3.06, "least_unscreened_plasma_energy_over_polarisations_eV": 2.55, "polarisation_of_plasmon_and_onset": "along a", "lowest_plasmon_eV": 16.37, "interband_onset_eV": null, "reflectance_percent": {"450 nm": 59, "550 nm": 61, "633 nm": 64, "650 nm": 64}, "permittivity_at_633_nm": {"ε1": -8.7, "ε2": 22}, "interband_ε2": {"0.5 eV": 126, "0.75 eV": 73, "1 eV": 51, "1.25 eV": 43, "1.5 eV": 32, "2 eV": 21, "3 eV": 11, "5 eV": 6.4}, "plasmonic_quality_−ε1/ε2_at_633_nm": 0.39, "colour_CIELAB": {"L*": 83, "a*": 1, "b*": 3, "C*": 3}, "sunlight_absorbed_by_an_opaque_piece_percent": 34, "daylight_through_a_10_nm_film_percent": 22, "width_of_hyperbolic_range_eV": 0.0, "absorption_of_a_small_sphere_in_water_um2_per_um3": {"400 to 700 nm": 17, "700 to 1350 nm": 3.9}, "mean_interband_ε2_from_800_to_2500_nm": 59}, "structure": {"cell": {"a": 6.615, "b": 6.824, "c": 7.503}, "sites": [["Ni", "8l", 0, 0.2104, 0.2431], ["Ni", "8m", 0.3046, 0, 0.3251], ["Ni", "8n", 0.2952, 0.1915, 0], ["Cu", "2a", 0, 0, 0], ["Cu", "2c", 0.5, 0.5, 0], ["B", "4g", 0, 0.3376, 0], ["B", "4j", 0.5, 0, 0.1223]], "relaxed_in": "r²SCAN", "starting_structure": "a calculated one from the Alexandria database"}, "ground_state": {"method": "r²SCAN", "program": "dft", "energy_above_hull_meV_per_atom": 71, "magnetic_order": "none"}, "notes_on_the_results": {"notes": ["The free electrons' plasma energy is 3.06 eV (3.6 along a, 2.9 along b and 2.6 along c). The plasmon is given for light polarised along a, where the crystal conducts best. That polarisation's ε₁ first rises through zero at 8.46 eV, but with an ε₂ of 3.3 that is too damped to count as a plasmon. With such a loss a zero counts only if its width is under a fifth of its energy, and this one's width is 6.93 eV. The lowest zero that is sharp, or has little loss, is the plasmon at 16.37 eV.", "For light polarised along a, the ε₂ of the transitions between bands is already over 1 at 0.3 eV, the lowest energy that is looked at, so no onset is given. A clear window, in which it stays under 1 just above the plasmon, is looked for only where the plasmon lies under 5 eV.", "At 633 nm, depending on the polarisation, it reflects 65% along a, 61% along b and 65% along c, a contrast of 3 points by the unrounded values.", "The absorption of a small sphere of it in water has no strong, clear peak between 0.5 and 5 eV, but rises to 72 μm² per μm³ by 5 eV. The sphere's plasmon needs ε₁ near −3.5 and a small ε₂.", "From 5.21 eV to 5.73 eV, ε₁ is negative for one polarisation and positive for another, and that is the widest of several such stretches. But to count as hyperbolic it has to be larger in size than ε₂ in both, and no such range is 0.05 eV wide. Within that stretch it comes nearest at 5.52 eV, where ε is −1.1 + 5.8i along a, 0.84 + 5.9i along b and 0.75 + 6.4i along c."]}, "run_times": {"this_property": ["r²SCAN single point with independent-particle optics (18 atoms, 7×7×7 k-mesh, 254 bands, k·p interpolation between the k-points): 9.1 min on 4 vCPUs (Intel Xeon)."]}}